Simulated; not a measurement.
{"formula": "Ba2ScInS5", "space_group": "Cmc2_1", "property": "refractive index and optical absorption", "method": {"name": "r²SCAN+rVV10 by independent particles, moved to HSE06's gap, without excitons, local fields, phonons or spin–orbit coupling", "program": "dft", "known_error": "In our tests on 54 crystals with direct gaps over 1.2 eV, it missed the refractive index measured below the gap by 3% on average, while Abbe numbers were about a quarter too high, and absorption near the edge was often only half the measured."}, "notes": ["The onsets share the error of HSE06's gap. In our tests on 150 semiconductors to which it gave 1 to 4 eV, HSE06 missed the measured gap by 0.3 eV on average, and was up to about 1 eV too narrow in ionic ones.", "Coordinates of k are in the reciprocal axes of the conventional cell.", "The remaining notes are on the crystal's structure and ground state.", "The gap in r²SCAN+rVV10 is typically 20 to 30% too narrow, by our tests."], "values": {"refractive_index_at_long_wavelengths": 2.35, "electronic_permittivity": 5.54, "refractive_index_at_589_nm": 2.49, "refractive_index_at_589_nm_by_polarisation": {"along a": 2.52, "along b": 2.47, "along c": 2.48}, "birefringence_at_long_wavelengths": 0.038, "birefringence_at_589_nm": 0.053, "abbe_number": 13, "onset_of_direct_absorption_at_1_per_μm_eV": 3.0, "onset_above_band_gap_eV": 0.17, "onset_of_direct_absorption_at_10_per_μm_eV": 3.72, "direct_absorption_at_589_nm_per_μm": 0, "efficiency_of_an_ideal_solar_cell_0.5_μm_thick_by_direct_absorption_percent": 4.3}, "structure": {"cell": {"a": 4.031, "b": 17.85, "c": 12.78}, "sites": [["Ba", "4a", 0, 0.1171, 0], ["Ba", "4a", 0, 0.1361, 0.3744], ["Sc", "4a", 0, 0.2141, 0.6648], ["In", "4a", 0, 0.4469, 0.2399], ["S", "4a", 0, 0.0554, 0.6285], ["S", "4a", 0, 0.2893, 0.0367], ["S", "4a", 0, 0.3112, 0.3048], ["S", "4a", 0, 0.3511, 0.6832], ["S", "4a", 0, 0.4955, 0.9094]], "relaxed_in": "r²SCAN+rVV10", "starting_structure": "a calculated one from the Alexandria database"}, "ground_state": {"method": "r²SCAN+rVV10", "program": "dft", "energy_above_hull_meV_per_atom": 14, "magnetic_order": "none"}, "notes_on_the_results": {"notes": ["Every transition is moved up by 0.59 eV, which makes the least direct gap 2.92 eV, as in HSE06. The band gap in HSE06 is 2.83 eV, and without phonons nothing is absorbed between the two.", "The transition across r²SCAN+rVV10's least direct gap, at a point near k = (0, 0.67, 0), is forbidden or nearly so: its Kane energy 2|p|²/m is under 0.01 eV. The first transition at that point whose mean Kane energy is 1 eV or more lies 0.93 eV higher.", "Some polarisation reaches 1 per μm at 2.95 eV, and at 3.10 eV all of them do, a spread of 0.15 eV. By axis, it is first reached at 3.00 eV along a, 2.95 eV along b and 3.10 eV along c.", "Up to 10 eV, the mean ε₂, smoothed by 0.1 eV, has peaks of 5.8 at 4.4 eV and 7.8 at 7.3 eV.", "Sunlight (AM1.5G) offers 2.9 mA/cm² above the band gap of 2.83 eV, of which a film 500 nm thick on a mirror, with no reflection at its front, absorbs 1.9 by direct transitions. With only the radiative loss of a perfect absorber with that gap, a film's efficiency would be 4.3%."]}, "run_times": {"this_property": ["HSE06 single point with band energies (18 atoms, 24 k-points, bands at 3 k-points): 50 s on 16 vCPUs (AMD EPYC).", "r²SCAN+rVV10 single point with independent-particle optics, 2 runs (18 atoms, 81 k-points): 32 s (1 k-point for the optics, 62 empty bands) and 5.1 min (114 empty bands, k·p interpolation between the k-points) on 16 vCPUs (AMD EPYC).", "Together these used 1.7 vCPU-hours."]}}